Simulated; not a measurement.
{"formula": "Y", "space_group": "P6_3/mmc", "property": "magnetic ground state among collinear orders", "method": {"name": "r²SCAN", "program": "dft", "known_error": "On metals with no moment on V to Ni or in an f shell in our tests, it told rightly whether a magnet has a net moment or is an antiferromagnet in 4 of 7, gave moments to 7 of 18 that have no magnetic order, and made weak magnets' moments several times too large."}, "notes": ["The moments are spins alone, and a site's is that within a sphere whose radius is about 0.4 of its atom's shortest bond.", "r²SCAN can give a metal moments that are too large, or that the real one lacks, and can choose the wrong order."], "caution": "Some of these results are doubtful; see the notes after them.", "structure": {"cell": {"a": 3.641, "c": 5.879}, "sites": [["Y", "2c", "1/3", "2/3", 0.25]], "relaxed_in": "r²SCAN", "starting_structure": "a measured one from the Crystallography Open Database"}, "values": {"magnetic_order": "ferromagnetic", "kind_of_order_is_decided_in_this_method": true, "net_moment_μB_per_formula_unit": 0.69, "magnetisation_T": 0.24, "site_moments_μB": {"Y": 0.41}, "spin_polarisation_at_fermi_level_percent": -7, "list_of_orders": [{"order": "parallel spins", "energy_meV_per_magnetic_atom": 0}, {"order": "spins opposed in half of the Y–Y pairs at 3.61 Å", "energy_meV_per_magnetic_atom": 6.2}, {"order": "no moments", "energy_meV_per_magnetic_atom": 47}]}, "ground_state": {"method": "r²SCAN", "program": "dft", "energy_above_hull_meV_per_atom": 0}, "notes_on_the_results": {"notes": ["By their coarse meshes of k-points, the list's energies can be several meV off.", "The polarisation is averaged over about 0.1 eV, and is negative since it favours the minority spin.", "Learned potentials relaxed some other structures of this formula and put them higher, and DFT didn't calculate them, so one may still be lower.", "This is the lowest state found from eight collinear starts. The list's distances and energies, per Y, are from rougher runs with fewer k-points, on the structure relaxed from parallel spins. With the two compared states relaxed and with the full k-points, the best other state lies 6.0 meV per Y higher."]}}